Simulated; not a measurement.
{"formula": "Sr8PN2", "space_group": "C2/m", "property": "relaxed structure and formation energy", "method": {"name": "r²SCAN+rVV10", "program": "dft", "known_error": "On crystals of molecules or chains in our tests, it missed measured formation enthalpies by 0.07 eV per atom and volumes by 3% on average. Its competing phases and elements may have used any of our builds. Put on one zero, their energies agreed within 0.13 meV per atom in nine of ten, but about one magnetic run in fifty ended in another state."}, "notes": ["A learned potential took the relaxation's first steps, and DFT finished it. No distortion of lower symmetry was looked for, except any that an order of spins or orbitals brings, so the crystal may be unstable against one.", "The hull is built from a list of measured and predicted phases of these elements, in the same method. Most of those were relaxed by a learned potential and then loosely by DFT, which in a few left the potential's cell as it was.", "The states at the Fermi level are averaged over about 0.1 eV.", "A label such as Sr1 counts that element's sites, in the structure's order.", "The formation energy is relative to fcc Sr (ferromagnetic in r²SCAN+rVV10, unlike the real metal; the moments lower that metal by about 8 meV per Sr atom), black P (measured enthalpies usually start from red P or else from white P, which lies higher) and N₂ molecules.", "Our list of phases has no other structure of this formula, so none was compared.", "r²SCAN+rVV10 can give a metal moments that are too large, or that the real one lacks, and can choose the wrong order."], "caution": "Some of these results are doubtful; see the notes after them.", "values": {"formation_energy_eV_per_atom": -0.56, "energy_above_hull_meV_per_atom": 130, "cohesive_energy_eV_per_atom": 3.17, "band_gap_eV": 0.0, "states_at_fermi_level_per_eV_per_atom": 0.21, "unenhanced_sommerfeld_coefficient_mJ_per_K2_per_mol_of_atoms": 0.5, "density_g_per_cm3": 2.71, "volume_Å3_per_atom": 42.29, "magnetic_order": "ferromagnetic", "kind_of_order_is_decided_in_this_method": false, "net_moment_μB_per_formula_unit": 0.87, "dimensions_of_bonding": 1, "is_polar": false, "nearest_neighbours_Å": {"Sr–N": 2.35, "Sr–P": 2.98}, "neighbours": {"Sr1": "1 N at 2.37 Å and 1 P at 3.02 Å (N–Sr–P 131°)", "Sr2": "1 N at 2.35 Å", "Sr3": "1 N at 2.40 Å and 1 P at 2.98 Å (N–Sr–P 91°)", "P": "6 Sr (4 at 2.98 and 2 at 3.02 Å) [PSr₆ octahedron, angles 77 to 103°]", "N": "4 Sr (1 at 2.35, 1 at 2.37 and 2 at 2.40 Å) [NSr₄ tetrahedron, angles 101 to 114°]"}, "shortest_distances_of_other_pairs_Å": {"Sr–Sr": 3.7}, "lowest_mixture_of_other_formulas": [{"formula": "Sr2N", "space_group": "R-3m", "share_of_atoms": 0.545, "formation_energy_eV_per_atom": -0.724, "structure_is_from": "the Materials Project"}, {"formula": "Sr5P3", "space_group": "P6_3/mcm", "share_of_atoms": 0.242, "formation_energy_eV_per_atom": -1.217, "structure_is_by_analogy": true}, {"formula": "Sr", "share_of_atoms": 0.212}], "energy_above_that_mixture_meV_per_atom": 130}, "structure": {"cell": {"a": 13.416, "b": 10.225, "c": 6.783, "beta": 90.78}, "sites": [["Sr", "4i", 0.185, 0, 0.2579], ["Sr", "4i", 0.3709, 0, 0.7191], ["Sr", "8j", 0.1159, 0.181, 0.7451], ["P", "2a", 0, 0, 0], ["N", "4i", 0.2042, 0, 0.6064]], "relaxed_in": "r²SCAN+rVV10", "before_relaxation": {"source": "a calculated one from the Alexandria database", "space_group": "C2/m", "cell": {"a": 13.089, "b": 10.771, "c": 6.808, "beta": 92.68}, "sites": [["Sr", "4i", 0.192, 0, 0.2663], ["Sr", "4i", 0.3789, 0, 0.7279], ["Sr", "8j", 0.1174, 0.1735, 0.751], ["P", "2a", 0, 0, 0], ["N", "4i", 0.2062, 0, 0.616]]}}, "notes_on_the_results": {"notes": ["The strongest bonds, judged by their lengths, form chains, and the shortest contact between those is Sr–Sr at 4.22 Å.", "The magnetic order is undecided, since no order with opposed spins was tried.", "The Sr–Sr contact of 4.22 Å isn't counted as a bond, but is at most 5% longer than the bonds in Sr metal, so the crystal's bonding may well be three-dimensional after all."]}, "run_times": {"relaxation_and_ground_state": ["The learned potential PET-MAD, first guess at the structure, which DFT may not use (11 atoms): 14 s on 4 vCPUs (AMD EPYC).", "r²SCAN+rVV10 single point (11 atoms, 24 k-points, spin-polarised): 38 s on 4 vCPUs (AMD EPYC).", "r²SCAN+rVV10 single point, 3 runs (11 atoms, 90 k-points, light settings): from 7 s to 19 s (spin-polarised) on 16 vCPUs (AMD EPYC), summing to 42 s.", "r²SCAN+rVV10 relaxation, 5 runs (11 atoms): from 10 s (90 k-points, 2 steps) to 61 s (90 k-points, spin-polarised, 8 steps) on 16 vCPUs (AMD EPYC), summing to 2.4 min.", "r²SCAN+rVV10 single point with band energies (11 atoms, 192 k-points, bands at 154 k-points, spin-polarised): 44 s on 16 vCPUs (AMD EPYC).", "Together these used 65 vCPU-minutes."]}}